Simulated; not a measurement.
{"formula": "Zr3NiAs2", "space_group": "Pnma", "property": "electric field gradients and quadrupole couplings", "method": {"name": "r²SCAN", "program": "our DFT code", "known_error": "In our tests on 74 crystals, 83 quadrupole couplings of various elements lay typically 10% from the measured ones, and within 25% four times in five, though small ones can be far off."}, "notes": ["The gradients are for atoms at rest. Vzz is the tensor's principal value of largest size. A coupling is the size of eQVzz/h, for the isotope's tabulated quadrupole moment Q (Stone, IAEA, INDC(NDS)-0833, 2021). A site's number counts its element's sites in the structure's order.", "The gradient at Ni is less sure than the known error says. In our repeats of gradients over 0.3 × 10²¹ V/m² that passed our other checks, our DFT code's and VASP's sizes differed by over a quarter at 17 of 48 sites of Ni and 12 of 44 of Ir, against 4% of all others."], "caution": "Some of these results are doubtful; see the notes after them.", "values": {"sites": {"Zr1": {"Vzz_1e21_V_per_m2": -2.89, "asymmetry": 0.34, "isotope": "91Zr", "quadrupole_coupling_size_MHz": 12.3, "highest_NQR_line_MHz": 3.61}, "Zr2": {"Vzz_1e21_V_per_m2": 9.11, "asymmetry": 0.01, "isotope": "91Zr", "quadrupole_coupling_size_MHz": 38.8, "highest_NQR_line_MHz": 11.6}, "Zr3": {"Vzz_1e21_V_per_m2": -2.55, "asymmetry": 0.7, "isotope": "91Zr", "quadrupole_coupling_size_MHz": 10.9, "highest_NQR_line_MHz": 3.02}, "Ni": {"Vzz_1e21_V_per_m2": -2.9, "asymmetry": 0.36, "isotope": "61Ni", "quadrupole_coupling_size_MHz": 11.3, "highest_NQR_line_MHz": 5.8}, "As1": {"Vzz_1e21_V_per_m2": 4.75, "asymmetry": 0.91, "Vzz_axis": "at 79° to its shortest bond (to Ni)", "isotope": "75As", "quadrupole_coupling_size_MHz": 35.7, "highest_NQR_line_MHz": 20.1}, "As2": {"Vzz_1e21_V_per_m2": -1.39, "asymmetry": 0.46, "Vzz_axis": "at 86° to its shortest bond (to Ni)", "isotope": "75As", "quadrupole_coupling_size_MHz": 10.5, "highest_NQR_line_MHz": 5.42}}}, "structure": {"cell": {"a": 10.796, "b": 3.777, "c": 10.573}, "sites": [["Zr", "4c", 0.0502, 0.25, 0.1198], ["Zr", "4c", 0.2156, 0.25, 0.788], ["Zr", "4c", 0.3796, 0.25, 0.0623], ["Ni", "4c", 0.1272, 0.25, 0.3763], ["As", "4c", 0.3093, 0.25, 0.4977], ["As", "4c", 0.4784, 0.25, 0.8097]], "relaxed_in": "r²SCAN", "starting_structure": "a calculated one from the Alexandria database"}, "ground_state": {"method": "r²SCAN", "program": "our DFT code", "energy_above_hull_meV_per_atom": 19, "magnetic_order": "none"}, "notes_on_the_results": {"notes": ["By Löwdin's projections, As1's p orbital along the axis of Vzz holds 1.30 electrons, and the two across it 1.30 each on average; As2's p orbital along the axis of Vzz holds 1.31 electrons, and the two across it 1.29 each on average. These counts move charge from anions to cations, so they compare only between sites with like neighbours, and to about 0.03 electron. In our tests an imbalance of under 0.2 electron followed the gradient poorly.", "At Zr1, Zr2, Zr3 and Ni, a coarser mesh of k-points may change the gradient by up to a quarter, or by 0.04 × 10²¹ V/m² where it is small.", "Where the asymmetry is near 1, Vzz's sign and axis say little."]}, "run_times": {"this_property": ["Our DFT code, r²SCAN single point with electric field gradients, 2 runs (24 atoms): 29 s (224 k-points) and 57 s (450 k-points) on 16 vCPUs (Intel Xeon).", "Our DFT code, r²SCAN single point (24 atoms, 224 k-points): 60 s on 16 vCPUs (Intel Xeon).", "Together these used 39 vCPU-minutes."]}}